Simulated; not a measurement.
{"formula": "TiCoIrPt", "space_group": "Pmmm", "property": "Bader charges", "method": {"name": "r²SCAN, with Bader's analysis of the density", "program": "our DFT code", "known_error": "In our tests on over 100 crystals, our DFT code's and VASP's mean charges of an element differed by 0.01 e in the median, and by about 0.3 e at most, in perchlorates, where our DFT code's match a calculation with all the electrons."}, "notes": ["A Bader charge is not an oxidation state: in a salt it's usually smaller, and in an alloy it also counts how the atoms share the space.", "Our own script averages the atoms' charges, and gives any maximum of the density on a bond between two like atoms of a non-metal or metalloid to those atoms.", "Electrons between the atoms, as in an electride, count as an atom's unless the density has a maximum there.", "The values leave out spin–orbit coupling.", "The remaining notes are on the crystal's structure and ground state.", "r²SCAN can give a metal moments that are too large, or that the real one lacks, and can choose the wrong order."], "values": {"mean_charges_e": {"Ti": 1.61, "Co": 0.25, "Ir": -0.87, "Pt": -0.99}, "mean_basin_volumes_Å3": {"Ti": 8.6, "Co": 10.8, "Ir": 17.9, "Pt": 17.9}}, "structure": {"cell": {"a": 3.671, "b": 3.872, "c": 3.886}, "sites": [["Ti", "1a", 0, 0, 0], ["Co", "1g", 0, 0.5, 0.5], ["Ir", "1f", 0.5, 0.5, 0], ["Pt", "1d", 0.5, 0, 0.5]], "relaxed_in": "r²SCAN", "starting_structure": "a calculated one from the Alexandria database"}, "ground_state": {"method": "r²SCAN", "program": "our DFT code", "energy_above_hull_meV_per_atom": 0, "magnetic_order": "antiferromagnetic"}, "run_times": {"this_property": ["Our DFT code, r²SCAN single point with Bader charges (8 atoms, 800 k-points, spin-polarised): 43 s on 16 vCPUs (AMD EPYC)."]}}